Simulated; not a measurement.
{"formula": "Sc11Pd4Au9", "space_group": "Cmmm", "property": "Bader charges", "method": {"name": "r²SCAN, with Bader's analysis of the density", "program": "our DFT code", "known_error": "In our tests on over 100 crystals, our DFT code's and VASP's mean charges of an element differed by 0.01 e in the median, and by about 0.3 e at most, in perchlorates, where our DFT code's match a calculation with all the electrons."}, "notes": ["Sites are numbered by element in the order of the structure's list, and are given only where an element's atoms differ by 0.05 e or more.", "A Bader charge is not an oxidation state: in a salt it's usually smaller, and in an alloy it also counts how the atoms share the space.", "Our own script averages the atoms' charges, and gives any maximum of the density on a bond between two like atoms of a non-metal or metalloid to those atoms.", "Electrons between the atoms, as in an electride, count as an atom's unless the density has a maximum there.", "The values leave out spin–orbit coupling."], "values": {"mean_charges_e": {"Sc": 1.64, "Pd": -1.21, "Au": -1.46}, "charges_of_unlike_sites_e": {"Au1": -0.72, "Au2": -1.54, "Au3": -1.57}, "mean_basin_volumes_Å3": {"Sc": 10.9, "Pd": 22.2, "Au": 26.9}}, "structure": {"cell": {"a": 13.601, "b": 20.026, "c": 3.308}, "sites": [["Sc", "2a", 0, 0, 0], ["Sc", "4g", 0.2616, 0, 0], ["Sc", "4i", 0, 0.1736, 0], ["Sc", "4i", 0, 0.3675, 0], ["Sc", "8p", 0.2398, 0.1724, 0], ["Pd", "8q", 0.1552, 0.4078, 0.5], ["Au", "2c", 0.5, 0, 0.5], ["Au", "8q", 0.1092, 0.2656, 0.5], ["Au", "8q", 0.1249, 0.0811, 0.5]], "relaxed_in": "r²SCAN", "starting_structure": "a calculated one from the Alexandria database"}, "ground_state": {"method": "r²SCAN", "program": "our DFT code", "energy_above_hull_meV_per_atom": 23, "magnetic_order": "none"}, "run_times": {"this_property": ["Our DFT code, r²SCAN single point with Bader charges (24 atoms, 192 k-points): 46 s on 16 vCPUs (Intel Xeon)."]}}